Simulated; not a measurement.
{"formula": "FeSe2", "space_group": "Pnnm", "property": "electric field gradients and quadrupole couplings", "method": {"name": "r²SCAN", "program": "dft", "known_error": "In our tests on 74 crystals, 83 quadrupole couplings of various elements lay typically 10% from the measured ones, and within 25% four times in five, though small ones can be far off."}, "notes": ["The gradients are for atoms at rest. Vzz is the tensor's principal value of largest size."], "caution": "Some of these results are doubtful; see the notes after them.", "structure": {"cell": {"a": 4.783, "b": 5.759, "c": 3.583}, "sites": [["Fe", "2a", 0, 0, 0], ["Se", "4g", 0.2134, 0.3697, 0]], "relaxed_in": "r²SCAN", "starting_structure": "a measured one from the Crystallography Open Database"}, "values": {"sites": {"Fe": {"Vzz_1e21_V_per_m2": -2.68, "asymmetry": 0.84, "Vzz_axis": "along c"}, "Se": {"Vzz_1e21_V_per_m2": 29.4, "asymmetry": 0.29}}}, "ground_state": {"method": "r²SCAN", "program": "dft", "energy_above_hull_meV_per_atom": 21, "magnetic_order": "none"}, "notes_on_the_results": {"notes": ["By Löwdin's projections, Fe's d orbitals hold 7.00 electrons, and dxy + dx²−y² − (dxz + dyz)/2 − dz² is −0.07, with z along the axis of Vzz. These counts move charge from anions to cations, so they compare only between sites with like neighbours, and to about 0.03 electron. A positive imbalance makes Vzz more positive, but uneven p orbitals, which aren't counted, often outweigh it.", "Where the asymmetry is near 1, Vzz's sign and axis say little.", "The remaining notes are on the crystal's structure and ground state.", "At its size, the gap in r²SCAN is typically 20 to 40% too narrow, by our tests, and can be under half the real one."]}, "run_times": {"this_property": ["r²SCAN single point with electric field gradients (6 atoms, 400 k-points): 10 s on 4 vCPUs (Intel Xeon).", "r²SCAN single point (6 atoms, 400 k-points): 22 s on 4 vCPUs (AMD EPYC).", "Together these used 2.1 vCPU-minutes."]}}